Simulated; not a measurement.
{"formula": "MgZnO2", "space_group": "Pmc2_1", "property": "point defect", "of": {"defect": "interstitial Mg"}, "method": {"name": "HSE06 supercell at one k-point, with the atoms relaxed from where r²SCAN left them after a search in PBEsol, and corrected for its size, with r²SCAN's changes of energy in a larger supercell of 160 atoms", "program": "VASP 6.6.1, with our DFT code for the band gap and the permittivities, and pydefect 0.10.1 for the correction", "known_error": "This sort of defect wasn't checked systematically, but donors' levels deeper than 0.1 eV were 0.3 eV from measured ones on average, and anion vacancies' 0.5 eV; those tests had no larger supercell and no relaxation in the hybrid."}, "notes": ["Charges from +2 to 0 were calculated, in a supercell of 64 atoms whose images lie 10.0 Å apart. There, at one mean-value k-point, away from Γ, VASP relaxed 13 defect structures with PBEsol, and then, with r²SCAN, the best at each charge that the defect held. A relaxation stops, often at its first step in the second functional, once it is predicted to gain under 4 meV more in the first or 8 meV in the second, and that gain is counted. One that runs out of steps may have up to 50 meV left. The size correction (after Kumagai and Oba) uses a static permittivity of 6.5 to 7.7 by axis.", "Only its likeliest places were calculated, so a lower one may have been missed. Only the nearest neighbours are listed, so longer bonds may be left out.", "The remaining notes are on the crystal's structure and ground state.", "The gap in r²SCAN is typically 20 to 30% too narrow, by our tests."], "caution": "Some of these results are doubtful; see the notes after them.", "structure": {"cell": {"a": 3.265, "b": 5.614, "c": 5.153}, "sites": [["Mg", "2a", 0, 0.1706, 0], ["Zn", "2b", 0.5, 0.3329, 0.5002], ["O", "2a", 0, 0.1638, 0.6163], ["O", "2b", 0.5, 0.3324, 0.1146]], "relaxed_in": "r²SCAN", "starting_structure": "an ordered model of a disordered alloy, made by putting other elements into a structure from the Materials Project or the Crystallography Open Database and relaxing it with the learned potential PET-OMat"}, "values": {"host_band_gap_eV": 3.86, "stable_charges": null, "transition_levels": [{"charges": "+2/+1", "above_valence_band_eV": null, "below_conduction_band_eV": null}, {"charges": "+1/0", "above_valence_band_eV": null, "below_conduction_band_eV": null}]}, "ground_state": {"method": "r²SCAN", "program": "our DFT code", "energy_above_hull_meV_per_atom": 51, "magnetic_order": "none"}, "notes_on_the_results": {"notes": ["VASP then relaxed the perfect cell and two of the defect's structures in HSE06, on the same lattice. The perfect cell's atoms moved by up to 0.01 Å, which gained 0.00 eV, and the defect's structures were given the same moves beforehand. The valence-band top is the perfect cell's highest level, moved by r²SCAN's step from its k-point to the true top, and the gap of 3.9 eV is HSE06's by our DFT code.", "With r²SCAN, VASP also relaxed the states that are stable or nearly so in a larger supercell, of 160 atoms whose images lie 13.1 Å apart, and corrected them likewise. That changed their energies by −0.05 eV at +2. HSE06 wasn't run in that cell, and its energies at those charges are given the same changes.", "As the Fermi level rises through the gap, the defect's charge seems to go from +2 to +1, then 0. (+2/+1) isn't settled: at a charge of +1, no state was found that holds its electron, but with a calculated band mass of 0.3 free-electron masses that would be bound too tightly for a hydrogen-like model. (+1/0) isn't settled: at a charge of +1, no state was found that holds its electron, but with a calculated band mass of 0.3 free-electron masses that would be bound too tightly for a hydrogen-like model. It isn't known whether the defect can turn negative.", "Counting from the valence-band top, the study from r²SCAN's energies, in the same gap, has (+2/+1) not settled; (+1/0) not settled. Not all of that study's levels are settled.", "At a charge of +2, it has 6 O at 2.04 to 2.22 Å, 2 Zn at 2.41 Å and 1 Mg at 2.43 Å.", "In HSE06 some of the charge is in a band at a charge of +1, so that state is left out.", "The defect's own relaxation in HSE06 gained 0.01 eV at +2.", "These further numbers aren't settled. A state at a charge of +1 isn't counted, since some of the charge is in a band. If it is counted, then by HSE06's own states, at +2 and +1, (+2/+1) lies 0.21 eV below the conduction-band bottom. The energy of so spread an electron depends on the cell. At its one k-point, the perfect crystal's lowest empty level lies 0.86 eV above the conduction-band bottom, and the electron gains up to 0.17 eV by exchange with itself.", "HSE06 often makes so wide a gap too narrow, by a few tenths of an eV or, in the widest, by over 2 eV, so levels may lie further from one edge or both than is given, and one just inside the true gap may be missed.", "Another form of this crystal is 1 meV per atom lower, so this one may be unstable to a distortion that this supercell can't hold."]}, "run_times": {"this_property": ["Our DFT code, r²SCAN single point (8 atoms, 90 k-points): 12 s on 4 vCPUs (Intel Xeon).", "Our DFT code, HSE06 single point with band energies (8 atoms, 108 k-points, bands at 4 k-points): 38 s on 16 vCPUs (AMD EPYC).", "Our DFT code, r²SCAN single point with band energies (8 atoms, 250 k-points, bands at 4 k-points): 14 s on 4 vCPUs (Intel Xeon).", "Our DFT code, r²SCAN DFPT Γ-point phonons, permittivity and Born charges with their ground state (8 atoms, 160 k-points, further k-points of its own for the field's response): 16 s on 16 vCPUs (AMD EPYC).", "pydefect, finite-size charge corrections, 11 runs: 2 to 3 s each on 4 vCPUs (AMD EPYC), summing to 30 s.", "Its runs, timed or not, include those on the perfect crystal, and the semilocal search for the defect's structures."]}}